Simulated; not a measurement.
{"formula": "CaCuNpSe3", "space_group": "Cmcm", "property": "effective masses", "method": {"name": "r²SCAN without spin–orbit coupling or phonons, as the bare bands' conductivity masses, averaged over each edge's carriers at 300 K", "program": "The DFT code and BoltzTraP2 26.3.1", "known_error": "We have no test on magnets or on f bands, whose masses depend strongly on the functional."}, "notes": ["A carrier's mass is the harmonic mean over directions.", "The distance to the next band is the least at one k-point, among the states within 0.1 eV of the edge.", "A density-of-states mass is that of one band with both spins which would hold as many carriers.", "The moments are held in their order, which a real crystal may have lost at 300 K. Another order, even of nearly the same energy, can halve or double a heavy mass.", "In reality an actinide's 5f bands are much changed by spin–orbit coupling and by correlation, which are left out, so the figures for any edge that is made of them are only a rough guide.", "Coordinates of k are in the reciprocal axes of the conventional cell.", "The remaining notes are on the crystal's structure and ground state.", "A partly filled 5f shell has several states in r²SCAN, and a calculation can end in one that is up to 0.1 eV per atom above the lowest, with another gap and another ranking of the magnetic orders.", "The ground state's moments on neptunium are the spins alone, without the orbital moments that spin–orbit coupling brings. The real moments on neptunium, and their order, may be quite different, or they may vanish.", "r²SCAN puts the filled 5f levels of neptunium too high and the empty ones too low, so the real gap may be much wider than r²SCAN's.", "The ground state's two gaps alone don't show whether spin–orbit coupling has inverted the bands.", "With spin–orbit coupling a gap in r²SCAN is usually too narrow, unless the bands are inverted, so it needn't be nearer the real one than the gap without.", "r²SCAN can choose the wrong magnetic order, or give one to a crystal that really has none."], "caution": "Some of these results are doubtful; see the notes after them.", "structure": {"cell": {"a": 4.047, "b": 13.217, "c": 10.94}, "sites": [["Ca", "4c", 0, 0.2449, 0.25], ["Cu", "4c", 0, 0.5238, 0.25], ["Np", "4a", 0, 0, 0], ["Se", "4c", 0, 0.9129, 0.25], ["Se", "8f", 0, 0.3554, 0.5809]], "relaxed_in": "r²SCAN", "starting_structure": "a calculated one from the Alexandria database"}, "values": {"electron_mass_mₑ": 0.66, "electron_masses_by_direction_mₑ": {"along a": 0.34, "along c": 1.1, "along b": 1.4}, "electron_density_of_states_mass_mₑ": 0.51, "effective_density_of_conduction_states_at_300_K_per_cm3": 9.1e+18, "conduction_bottom_at": "zone-boundary point k = (0, 1, 0)", "distance_to_the_next_conduction_band_of_its_spin_eV": 0.22, "distance_to_the_conduction_bottom_of_the_other_spin_eV": 0.45, "hole_mass_mₑ": 0.78, "hole_masses_by_direction_mₑ": {"along a": 0.34, "along c": 2.2, "along b": 2.2}, "hole_density_of_states_mass_mₑ": 0.67, "effective_density_of_valence_states_at_300_K_per_cm3": 1.4e+19, "valence_top_at": "Γ", "distance_to_the_next_valence_band_of_its_spin_eV": 0.04, "distance_to_the_valence_top_of_the_other_spin_eV": 0.98}, "ground_state": {"method": "r²SCAN", "program": "dft", "energy_above_hull_meV_per_atom": 25, "magnetic_order": "ferromagnetic", "kind_of_order_is_decided_in_this_method": false}, "notes_on_the_results": {"notes": ["Spin–orbit coupling, which is left out, takes much of r²SCAN's gap, so the real masses may be far from these, and even several times lighter.", "The gap of these bands, 0.43 eV, is well under HSE06's, 1.16, so their edges may be other states than the real ones, or have other shapes.", "The remaining notes are on the crystal's structure and ground state.", "The magnetic order is undecided, since the lowest states are too close to rank with confidence.", "The gap depends on the order: in r²SCAN and on the same k-points, another state, with opposed spins and no net moment, has a gap that is 0.37 eV wider."]}, "run_times": {"this_property": ["r²SCAN single point with band energies, 6 runs (12 atoms, 160 k-points, spin-polarised): from 2.3 min (bands at 4 k-points) to 3.4 min (bands at 320 k-points) on 16 vCPUs (AMD EPYC), summing to 18 min.", "BoltzTraP2, band interpolation and Boltzmann transport (12 atoms, 7 bands, 367 irreducible k-points): 11 s on 4 vCPUs (Intel Xeon).", "Together these used 4.8 vCPU-hours."]}}